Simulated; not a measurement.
{"material": "amorphous SiO₂/largely crystalline HfO₂ with an oxide layer of 75% Li and 25% Pr", "family": "dipole layers between amorphous silica and largely crystalline hafnia", "design": {"dopant": "Pr", "codopant": "Li", "share": 75}, "added_cations_1e14_per_cm2": {"Li": 5.44, "Pr": 1.81}, "method": "Learned potentials made this structure. NEP89 quenched the two films, and PET-MAD relaxed them, and then, with every mass set to 25 u, melted the middle of the stack at 5000 K, held it at 3200 K for 4.5 ps, cooled it to 1400 K in 9 ps and then to 100 K, and relaxed it. r²SCAN in our DFT code at 500 eV (PAW, Γ point, dipole correction) then relaxed it for up to 12 steps, towards 0.12 eV/Å. Atoms tagged 0 stayed where the potentials put them, and those tagged 2 moved as one body. The undoped stacks' and crystalline oxides' values were calculated beforehand in our DFT code, with the same PAW files. A threshold shift is the vacuum step of a blank, which is the same stack with a layer of HfO₂, less this stack's. The learned potential is poor for open 4f shells, so it melted La in place of Pr, and only the DFT relaxation tells the two apart. There Pr is trivalent, with its 4f electrons held in the core, so their levels are left out of the gap.", "check_against_measurements": "This method missed its check: for six elements, differences between mean shifts were 0.32 V off, where 0.25 was allowed and predicting no change gives 0.44. That supports a large change's direction, and not its size. The other quantities are unchecked. No measured shift was compared for Li. No measured shift was compared for Pr.", "limits": "There is no silicon channel, gate metal or fixed charge, and the layer was put at the interface by hand. The potentials have no explicit long-range electrostatics. PET-MAD's energies favour large dipoles more than r²SCAN's do, so it probably exaggerates differences between layers. The slab's free faces can set its gap. The melt's height is fixed by an assumed volume for each oxide, which the added thickness mostly repeats.", "note": "This is one small glass. Its step scatters from glass to glass by 0.6 to 1.2 V, depending on the layer, so only the mean of many is a prediction. A state's shares are as our DFT code divides it among the atoms, and another division would give other shares.", "caution": "Some of these results are doubtful; see the notes after them.", "zero_of_the_shifts": "The blank only adds HfO₂ to HfO₂, which should shift nothing, yet its vacuum step lies 0.26 ± 0.05 V from that of the stack with no layer, for an unknown cause. So the zero of these shifts is unsure by about that much, and those from the blank were mostly more negative than the measured ones.", "threshold_shift_of_all_cells_V": {"mean": -0.906, "standard_error": 0.068, "cells": 128, "mean_from_the_stack_with_no_layer": -0.641}, "r2SCAN": {"vacuum_step_hafnia_less_silica_eV": -1.434, "slab_gap_eV": 4.247, "highest_filled_state_shares": {"O": 0.93, "Si": 0.01, "Hf": 0.01, "Li": 0.02, "Pr": 0.04}, "lowest_empty_state_shares": {"O": 0.4, "Si": 0.0, "Hf": 0.59, "Li": 0.0, "Pr": 0.0}, "threshold_shift_V": 0.263, "largest_force_left_eV_per_angstrom": 0.116, "dopants": {"Li": {"effective_coordination_number": 2.93, "oxygen_bond_angstrom": 1.97, "share_of_its_oxygens_on_Si": 0.47, "share_of_its_oxygens_on_Hf": 0.6}, "Pr": {"effective_coordination_number": 5.12, "oxygen_bond_angstrom": 2.356, "share_of_its_oxygens_on_Si": 0.7, "share_of_its_oxygens_on_Hf": 0.4}}, "Si_O_Si_bridges": 41, "oxygens_on_one_Si": 15, "O_O_bonds": 0}, "structure_from_the_learned_potentials": {"cell_angstrom": [10.5, 10.5, 28.0], "elements": "O O O O O Si Si O O O O O O O Si O O Si O O O Si Si Si Si O O Si O O O Si O Si O O O O O O O Si O O O Si O Si O O Si Si O O Si O Si O O Si Si O O O Si O Si O O Si O Si Hf Hf Hf Hf Hf O O O O Hf O O Hf O Hf Hf Hf O O O O Hf O Hf O O O O O O O O O O O O O O O Hf Hf O Hf O Hf O O O Hf O Hf O O O O Hf O Hf O Hf Hf Hf O O O O O O O O O Hf O O O Li Li Li O Pr Li O Pr Li Li O", "tags": "11101111001111100001111010001011000001101101100001000001001011000110000121212121212221212211122211122221221121121221221211112211111121221221221111111111111111", "positions_angstrom": [[6.567, 9.367, 15.236], [6.01, 7.499, 11.622], [2.223, 4.752, 10.135], [6.349, 4.383, 5.874], [6.74, 8.931, 9.486], [4.949, 9.191, 15.128], [2.298, 5.999, 11.212], [4.479, 10.496, 14.196], [3.03, 7.819, 6.227], [0.044, 4.913, 8.605], [9.713, 8.368, 10.106], [6.418, 4.918, 11.759], [10.08, 0.348, 10.023], [3.706, 5.701, 11.857], [2.673, 1.158, 10.736], [4.617, 9.996, 6.395], [5.6, 1.878, 5.881], [1.66, 4.864, 8.661], [2.139, 3.711, 7.629], [6.243, 6.368, 17.807], [8.442, 6.603, 11.477], [6.9, 6.216, 11.016], [2.448, 8.782, 9.556], [7.954, 4.515, 6.139], [6.454, 8.973, 11.087], [3.749, 8.804, 8.576], [10.024, 2.492, 7.56], [2.183, 3.877, 6.008], [5.6, 2.749, 10.404], [4.959, 3.397, 7.954], [2.29, 7.471, 10.489], [8.276, 4.692, 15.162], [3.728, 3.622, 5.578], [8.817, 10.15, 6.275], [9.662, 0.844, 5.543], [1.021, 2.878, 5.413], [1.15, 9.013, 8.574], [5.395, 10.024, 11.63], [6.637, 6.359, 9.41], [2.187, 6.271, 8.066], [8.684, 6.4, 15.123], [4.89, 0.647, 12.698], [5.723, 0.973, 8.354], [9.993, 8.08, 12.95], [2.453, 10.055, 10.558], [6.803, 7.678, 8.426], [1.872, 5.429, 5.6], [10.202, 9.527, 9.057], [5.679, 7.827, 7.257], [3.542, 1.314, 12.11], [5.149, 3.364, 6.326], [10.038, 2.383, 5.933], [9.385, 9.998, 7.776], [8.171, 4.303, 7.754], [5.798, 0.552, 6.771], [3.429, 1.716, 9.427], [9.48, 3.697, 8.502], [8.848, 3.365, 5.393], [9.536, 1.761, 12.301], [4.233, 8.568, 7.062], [9.123, 8.097, 11.582], [9.388, 2.968, 9.974], [7.244, 10.468, 6.392], [8.555, 5.945, 5.622], [9.135, 7.288, 6.342], [1.004, 5.843, 12.167], [4.961, 2.213, 9.088], [8.223, 7.359, 7.7], [0.26, 7.228, 6.519], [1.817, 6.752, 6.555], [8.934, 8.699, 5.54], [10.18, 1.765, 10.802], [1.173, 1.494, 22.171], [4.682, 5.103, 18.207], [3.767, 3.245, 21.086], [0.064, 8.569, 18.444], [9.016, 6.745, 21.063], [3.872, 3.285, 18.966], [2.651, 4.993, 20.791], [3.998, 6.869, 19.003], [7.896, 4.996, 20.778], [9.615, 1.88, 14.292], [5.138, 3.249, 22.56], [7.58, 10.239, 22.596], [6.432, 1.493, 22.182], [9.252, 6.821, 18.784], [3.768, 6.746, 21.083], [4.88, 1.615, 18.384], [9.014, 10.244, 21.062], [2.324, 3.242, 22.607], [8.049, 2.861, 15.362], [3.637, 5.684, 16.635], [9.382, 8.564, 16.73], [6.433, 4.994, 22.18], [10.382, 3.244, 22.538], [1.177, 4.992, 22.173], [1.414, 6.322, 14.972], [9.227, 10.208, 18.93], [4.214, 7.898, 14.495], [5.177, 1.501, 20.601], [5.178, 8.495, 20.599], [7.581, 6.745, 22.594], [2.323, 6.745, 22.6], [4.308, 10.233, 18.966], [7.897, 8.494, 20.775], [10.425, 1.498, 20.581], [3.903, 1.384, 16.649], [5.959, 3.461, 17.58], [10.425, 8.498, 20.583], [1.336, 2.273, 17.408], [6.713, 4.776, 14.75], [6.434, 8.492, 22.178], [8.081, 6.902, 17.17], [7.581, 3.246, 22.596], [1.176, 8.496, 22.171], [1.504, 7.454, 17.744], [3.766, 10.248, 21.082], [5.137, 10.248, 22.554], [4.33, 8.918, 16.664], [2.322, 10.245, 22.604], [10.413, 6.189, 13.754], [6.076, 1.666, 13.043], [2.031, 0.706, 16.3], [7.063, 8.711, 17.8], [10.384, 6.746, 22.537], [5.137, 6.746, 22.559], [9.593, 4.294, 14.167], [2.575, 7.536, 16.109], [6.709, 1.055, 17.504], [8.05, 10.144, 16.665], [8.896, 0.067, 14.742], [7.897, 2.851, 17.437], [9.014, 3.245, 21.063], [0.019, 1.405, 18.525], [2.649, 1.497, 20.788], [10.425, 4.993, 20.585], [1.17, 10.271, 17.988], [2.652, 8.498, 20.79], [5.175, 4.999, 20.6], [1.771, 9.304, 15.525], [10.381, 10.25, 22.536], [7.896, 1.494, 20.785], [9.25, 1.34, 16.94], [5.202, 8.418, 18.479], [8.484, 4.776, 16.872], [3.924, 3.961, 14.395], [7.907, 9.212, 11.841], [4.73, 4.335, 10.9], [10.071, 4.958, 18.724], [2.564, 4.574, 15.491], [0.935, 1.472, 14.798], [5.408, 2.626, 15.081], [7.674, 9.722, 13.697], [9.212, 3.117, 18.924], [4.984, 5.859, 13.679], [0.041, 9.35, 14.628], [6.762, 2.969, 11.708], [1.29, 1.988, 10.932]]}, "structure_after_r2SCAN": {"cell_angstrom": [10.5, 10.5, 28.0], "elements": "O O O O O Si Si O O O O O O O Si O O Si O O O Si Si Si Si O O Si O O O Si O Si O O O O O O O Si O O O Si O Si O O Si Si O O Si O Si O O Si Si O O O Si O Si O O Si O Si Hf Hf Hf Hf Hf O O O O Hf O O Hf O Hf Hf Hf O O O O Hf O Hf O O O O O O O O O O O O O O O Hf Hf O Hf O Hf O O O Hf O Hf O O O O Hf O Hf O Hf Hf Hf O O O O O O O O O Hf O O O Li Li Li O Pr Li O Pr Li Li O", "tags": "11101111001111100001111010001011000001101101100001000001001011000110000121212121212221212211122211122221221121121221221211112211111121221221221111111111111111", "positions_angstrom": [[6.801, 9.948, 15.069], [6.03, 7.557, 11.622], [2.294, 4.759, 10.106], [6.349, 4.383, 5.874], [6.731, 8.946, 9.467], [5.231, 9.563, 14.991], [2.385, 6.021, 11.163], [4.543, 10.809, 14.112], [3.03, 7.819, 6.227], [0.044, 4.913, 8.605], [9.664, 8.367, 10.05], [6.458, 4.953, 11.753], [10.078, 0.35, 10.044], [3.774, 5.741, 11.846], [2.69, 1.204, 10.666], [4.617, 9.996, 6.395], [5.6, 1.878, 5.881], [1.66, 4.864, 8.661], [2.139, 3.711, 7.629], [6.623, 6.798, 17.574], [8.447, 6.709, 11.531], [6.93, 6.272, 11.035], [2.456, 8.815, 9.553], [7.954, 4.515, 6.139], [6.466, 9.029, 11.073], [3.749, 8.804, 8.576], [10.024, 2.492, 7.56], [2.183, 3.877, 6.008], [5.594, 2.732, 10.402], [4.959, 3.397, 7.954], [2.35, 7.505, 10.478], [8.512, 5.042, 15.015], [3.728, 3.622, 5.578], [8.817, 10.15, 6.275], [9.662, 0.844, 5.543], [1.021, 2.878, 5.413], [1.15, 9.013, 8.574], [5.39, 10.089, 11.579], [6.663, 6.377, 9.428], [2.187, 6.271, 8.066], [8.943, 6.75, 14.95], [4.971, 0.82, 12.561], [5.723, 0.973, 8.354], [10.165, 8.278, 12.797], [2.462, 10.098, 10.55], [6.803, 7.678, 8.426], [1.872, 5.429, 5.6], [10.202, 9.527, 9.057], [5.679, 7.827, 7.257], [3.602, 1.457, 11.996], [5.149, 3.364, 6.326], [10.038, 2.383, 5.933], [9.385, 9.998, 7.776], [8.171, 4.303, 7.754], [5.798, 0.552, 6.771], [3.426, 1.719, 9.337], [9.48, 3.697, 8.502], [8.848, 3.365, 5.393], [9.62, 1.918, 12.276], [4.233, 8.568, 7.062], [9.131, 8.203, 11.564], [9.349, 2.968, 9.958], [7.244, 10.468, 6.392], [8.555, 5.945, 5.622], [9.135, 7.288, 6.342], [1.062, 5.875, 12.07], [4.962, 2.216, 9.071], [8.223, 7.359, 7.7], [0.26, 7.228, 6.519], [1.817, 6.752, 6.555], [8.934, 8.699, 5.54], [10.204, 1.796, 10.764], [1.645, 1.954, 21.934], [5.091, 5.522, 17.964], [4.239, 3.704, 20.849], [0.464, 9.01, 18.193], [9.488, 7.204, 20.826], [4.265, 3.729, 18.742], [3.123, 5.453, 20.553], [4.404, 7.295, 18.767], [8.368, 5.455, 20.541], [9.955, 2.262, 14.217], [5.61, 3.708, 22.322], [8.052, 10.698, 22.359], [6.904, 1.952, 21.945], [9.66, 7.264, 18.565], [4.24, 7.206, 20.846], [5.288, 2.054, 18.18], [9.486, 10.704, 20.825], [2.796, 3.702, 22.37], [8.292, 3.217, 15.231], [4.032, 6.04, 16.379], [9.763, 8.982, 16.497], [6.905, 5.454, 21.942], [10.854, 3.704, 22.301], [1.649, 5.451, 21.936], [1.755, 6.662, 14.794], [9.674, 10.682, 18.683], [4.626, 8.201, 14.374], [5.649, 1.96, 20.364], [5.65, 8.954, 20.362], [8.053, 7.204, 22.357], [2.795, 7.204, 22.363], [4.73, 10.67, 18.761], [8.369, 8.953, 20.538], [10.896, 1.957, 20.344], [4.346, 1.744, 16.463], [6.355, 3.859, 17.403], [10.897, 8.958, 20.346], [1.808, 2.678, 17.066], [6.957, 5.123, 14.593], [6.906, 8.951, 21.941], [8.461, 7.319, 16.963], [8.053, 3.705, 22.359], [1.648, 8.955, 21.933], [1.871, 7.816, 17.571], [4.238, 10.707, 20.845], [5.609, 10.707, 22.317], [4.596, 9.318, 16.512], [2.794, 10.704, 22.366], [10.687, 6.48, 13.674], [6.296, 1.693, 12.866], [2.483, 1.024, 15.998], [7.443, 9.12, 17.564], [10.855, 7.205, 22.3], [5.609, 7.206, 22.322], [9.865, 4.598, 14.094], [2.899, 7.869, 15.913], [7.126, 1.476, 17.345], [8.416, 10.573, 16.463], [9.148, 0.471, 14.57], [8.298, 3.251, 17.298], [9.486, 3.705, 20.826], [0.501, 1.864, 18.246], [3.121, 1.956, 20.551], [10.897, 5.452, 20.348], [1.605, 10.692, 17.715], [3.124, 8.958, 20.552], [5.647, 5.459, 20.363], [2.084, 9.612, 15.306], [10.853, 10.71, 22.299], [8.368, 1.953, 20.548], [9.69, 1.797, 16.685], [5.587, 8.848, 18.261], [8.798, 5.163, 16.704], [4.167, 4.04, 14.373], [7.92, 9.327, 11.806], [4.766, 4.315, 11.005], [10.51, 5.441, 18.512], [2.891, 4.603, 15.601], [1.277, 1.744, 14.566], [5.843, 2.822, 14.904], [7.73, 10.619, 13.368], [9.707, 3.563, 18.694], [5.05, 6.02, 13.68], [0.281, 9.714, 14.45], [6.954, 3.046, 11.505], [1.31, 2.038, 10.833]]}, "notes_on_the_results": {"known_limit": "Where our DFT code holds a lanthanide's 4f shell in the core, it uses pslibrary's PAW files with an added f projector. That projector was set by agreement with VASP, so a repeat in VASP isn't wholly independent. "}, "run_times": ["melt and quench of 2 cells with the learned potential PET-MAD, 64 runs (158 atoms): 2,025 to 6,160 s each on 4 vCPUs (AMD EPYC, Intel Xeon).", "r²SCAN relaxation in our DFT code, 128 runs (158 atoms): 114 to 981 s each on 16 vCPUs (AMD EPYC, Intel Xeon).", "HSE06 single point in our DFT code, 4 runs (158 atoms): 711 to 928 s each on 16 vCPUs (Intel Xeon)."]}